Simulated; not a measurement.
{"formula": "NbRh2Au", "space_group": "Pmmn", "property": "relaxed structure and formation energy", "method": {"name": "r²SCAN", "program": "our DFT code", "known_error": "On alloys and other crystals with few anions or none in our tests, it missed measured formation enthalpies by 0.05 eV per atom and volumes by 1.5% on average. Its competing phases and elements may have used any of our builds. Put on one zero, their energies agreed within 0.13 meV per atom in nine of ten, but about one magnetic run in fifty ended in another state."}, "notes": ["A learned potential took the relaxation's first steps, and DFT finished it. No distortion of lower symmetry was looked for, except any that an order of spins or orbitals brings, so the crystal may be unstable against one.", "The values with spin–orbit coupling rest on a further run, with no atom moved. All the others leave it out. In our tests on six compounds, our DFT code and VASP differed by 0.01 eV per atom on average in the coupling's effect on the formation energy.", "The hull is built from a list of measured and predicted phases of these elements, in the same method. Most of those were relaxed by a learned potential and then loosely by DFT, which in a few left the potential's cell as it was.", "In our tests the cohesive energies of 22 transition metals missed by 0.4 eV per atom on average, and a compound carries its elements' errors in proportion.", "The states at the Fermi level are averaged over about 0.1 eV.", "The formation energy is relative to bcc Nb, fcc Rh and fcc Au.", "Our list of phases has no other structure of this formula, so none was compared."], "values": {"formation_energy_eV_per_atom": -0.402, "energy_above_hull_meV_per_atom": 28, "cohesive_energy_eV_per_atom": 5.59, "band_gap_eV": 0.0, "states_at_fermi_level_per_eV_per_atom": 0.6, "unenhanced_sommerfeld_coefficient_mJ_per_K2_per_mol_of_atoms": 1.42, "density_g_per_cm3": 13.39, "volume_Å3_per_atom": 15.36, "magnetic_order": "none", "formation_energy_with_spin_orbit_eV_per_atom": -0.42, "band_gap_with_spin_orbit_eV": 0.0, "states_at_fermi_level_with_spin_orbit_per_eV_per_atom": 0.6, "dimensions_of_bonding": 3, "is_polar": false, "nearest_neighbours_Å": {"Nb–Rh": 2.72, "Rh–Au": 2.74}, "neighbours": {"Nb": "8 Rh (2 at 2.72, 4 at 2.74 and 2 at 2.83 Å) and 4 Au (2 at 2.84 and 2 at 2.88 Å) [anticuboctahedron]", "Rh": "4 Nb (1 at 2.72, 2 at 2.74 and 1 at 2.83 Å), 4 Au (2 at 2.74 and 2 at 2.80 Å) and 4 Rh (2 at 2.81, 1 at 2.83 and 1 at 2.92 Å) [anticuboctahedron]", "Au": "8 Rh (4 at 2.74 and 4 at 2.80 Å) and 4 Nb (2 at 2.84 and 2 at 2.88 Å) [anticuboctahedron]"}, "lowest_mixture_of_other_formulas": [{"formula": "NbRh3", "space_group": "P6_3/mmc", "share_of_atoms": 0.667, "formation_energy_eV_per_atom": -0.582, "structure_is_from": "the Materials Project"}, {"formula": "NbAu2", "space_group": "P6/mmm", "share_of_atoms": 0.25, "formation_energy_eV_per_atom": -0.168, "structure_is_from": "the Materials Project"}, {"formula": "Au", "share_of_atoms": 0.083}], "energy_above_that_mixture_meV_per_atom": 28}, "structure": {"origin_choice": 2, "cell": {"a": 4.473, "b": 5.75, "c": 4.779}, "sites": [["Nb", "2a", 0.25, 0.25, 0.191], ["Rh", "4e", 0.25, 0.0037, 0.6773], ["Au", "2b", 0.25, 0.75, 0.1766]], "relaxed_in": "r²SCAN", "before_relaxation": {"source": "a calculated one from the Alexandria database", "space_group": "Pmmn", "origin_choice": 2, "cell": {"a": 4.518, "b": 5.802, "c": 4.822}, "sites": [["Nb", "2a", 0.25, 0.25, 0.1883], ["Rh", "4e", 0.25, 0.0035, 0.6775], ["Au", "2b", 0.25, 0.75, 0.1768]]}}, "notes_on_the_results": {"notes": ["No lower state came from starting with parallel or opposed spins."]}, "run_times": {"relaxation_and_ground_state": ["The learned potential PET-MAD, first guess at the structure, which DFT may not use (8 atoms): 12 s on 4 vCPUs (AMD EPYC).", "Our DFT code, r²SCAN single point, 11 runs: from 9 s (8 atoms, 240 k-points, light settings) to 34 s (16 atoms, 120 k-points, spin-polarised, light settings) on 4 vCPUs (AMD EPYC), summing to 3.8 min.", "Our DFT code, r²SCAN relaxation, 2 runs (8 atoms): 9 s (300 k-points, 5 steps) and 11 s (672 k-points, 4 steps) on 16 vCPUs (AMD EPYC).", "Our DFT code, r²SCAN single point with band energies (8 atoms, 360 k-points, bands at 280 k-points): 6 s on 16 vCPUs (AMD EPYC).", "Our DFT code, r²SCAN single point with density of states (8 atoms, 180 k-points, 1,440-point k-mesh for the density of states): 10 s on 16 vCPUs (AMD EPYC).", "Our DFT code, r²SCAN+SOC single point with density of states (8 atoms, 180 k-points, 1,440-point k-mesh for the density of states): 33 s on 16 vCPUs (AMD EPYC).", "Together these used 34 vCPU-minutes."]}}